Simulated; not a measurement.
{"formula": "C6H16Cl4N2Pb", "space_group": "P2_1/c", "property": "orbital make-up of the electronic states", "method": {"name": "r²SCAN+rVV10, with Löwdin's projections of the states", "program": "our DFT code", "known_error": "In our tests on 61 crystals, our DFT code and VASP agreed within 0.05 eV on a centre and 1 point on a share nine times in ten, but another choice of orbitals often changes a share by 10 to 60% of itself, and typically moves a centre by 0.1 eV, or by 0.3 for an early metal's d and 0.7 for a metal's p."}, "notes": ["Our DFT code projects the states on free atoms' orbitals, made orthogonal by Löwdin's method, and our own script averages over energy, so counts and shares are approximate.", "A shell's centre is the mean energy of the middle 80% of its filled states, over all its element's atoms, and its marks are the means around their 10% and 90% points. Its count includes its share of the bonds, so a formally empty shell has one too.", "Energies are from the valence-band top, and states are counted down to −12 eV, or −17 for Pb 6s. A shell may have gaps between its marks, so its centre is a mean and needn't be a level. Weight in a distant band can pull a mark far out, and the centre too.", "The shares of the highest filled and the lowest empty state are means over any states that are degenerate with them. Those within 0.3 eV can differ, since a flatter band nearby can outweigh that state.", "The rest of the states lies in shells that aren't named, such as most elements' outer s, or in no orbital, as between the atoms.", "These states are calculated without spin–orbit coupling, which would split Pb 6p.", "The remaining notes are on the crystal's structure and ground state.", "Another structure of this formula may hold other molecules, as an isomer does, and then isn't a form of the same compound.", "Without spin–orbit coupling, the gap in r²SCAN+rVV10 of a halide of Tl or Pb is typically about 10% too narrow.", "With spin–orbit coupling a gap in r²SCAN+rVV10 is usually too narrow, so it needn't be nearer the real one than the gap without."], "caution": "Some of these results are doubtful; see the notes after them.", "values": {"filled_shells": {"N 2p": {"electrons_per_atom": 4.0, "centre_eV": -8.39, "lower_mark_eV": -10.5, "upper_mark_eV": -4.9}, "H 1s": {"electrons_per_atom": 0.6, "centre_eV": -6.94, "lower_mark_eV": -10.6, "upper_mark_eV": -3.3}, "Pb 6s": {"electrons_per_atom": 2.0, "centre_eV": -6.2, "lower_mark_eV": -8.5, "upper_mark_eV": -0.6}, "Pb 6p": {"electrons_per_atom": 1.0, "centre_eV": -3.0, "lower_mark_eV": -3.6, "upper_mark_eV": -2.2}, "C 2p": {"electrons_per_atom": 3.0, "centre_eV": -4.81, "lower_mark_eV": -9.6, "upper_mark_eV": -2.2}, "Cl 3p": {"electrons_per_atom": 5.6, "centre_eV": -2.02, "lower_mark_eV": -3.3, "upper_mark_eV": -1.3}}, "shares_within_0.3_eV_of_the_valence_band_top_percent": {"Cl 3p": 70, "Pb 6s": 26, "Pb 6p": 2, "C 2p": 1, "the rest": 1}, "shares_within_0.3_eV_of_the_conduction_band_bottom_percent": {"Pb 6p": 80, "Cl 3p": 6, "H 1s": 1, "the rest": 12}, "shares_of_the_highest_filled_state_percent": {"Cl 3p": 71, "Pb 6s": 27, "C 2p": 1, "the rest": 1}, "shares_of_the_lowest_empty_state_percent": {"Pb 6p": 82, "Cl 3p": 4, "H 1s": 1, "the rest": 12}}, "structure": {"cell": {"a": 12.138, "b": 7.413, "c": 8.038, "beta": 110.24}, "sites": [["N", "4e", 0.2145, 0.0073, 0.5352], ["H", "4e", 0.1414, 0.5495, 0.0513], ["H", "4e", 0.2041, 0.4837, 0.9023], ["H", "4e", 0.2211, 0.1391, 0.5822], ["H", "4e", 0.3131, 0.7362, 0.0892], ["H", "4e", 0.3466, 0.0551, 0.8792], ["H", "4e", 0.4227, 0.6613, 0.4092], ["H", "4e", 0.4307, 0.1425, 0.6457], ["H", "4e", 0.489, 0.0707, 0.3239], ["Pb", "2a", 0, 0, 0], ["C", "4e", 0.3203, 0.5966, 0.1312], ["C", "4e", 0.3831, 0.5507, 0.3209], ["C", "4e", 0.4347, 0.001, 0.6816], ["Cl", "4e", 0.0467, 0.6824, 0.2158], ["Cl", "4e", 0.2444, 0.0859, 0.1642]], "relaxed_in": "r²SCAN+rVV10", "starting_structure": "a measured one from the Crystallography Open Database"}, "ground_state": {"method": "r²SCAN+rVV10", "program": "our DFT code", "energy_above_hull_meV_per_atom": 142, "magnetic_order": "none"}, "notes_on_the_results": {"notes": ["What a shell has below the lowest energy that is counted, as in the 2s bands of N, O and F, is left out, so its count can be short. That limit may run through a band here, so the marks and centres of N 2p and H 1s may depend on it.", "The remaining notes are on the crystal's structure and ground state.", "Another structure of this formula, in space group P2_12_12_1, lies 61 meV per atom below the crystal."]}, "run_times": {"this_property": ["Our DFT code, r²SCAN+rVV10 single point with density of states (58 atoms, 48 k-points, 320-point k-mesh for the density of states): 1.7 min on 16 vCPUs (AMD EPYC)."]}}